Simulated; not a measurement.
{"material": "amorphous Zr₅₆Cu₃₇Al₇", "family": "amorphous metals", "design": {"base": "Zr", "second": "Cu", "second_percent": 37, "third": "Al", "third_percent": 7, "fourth": null, "fourth_percent": 0}, "nominal_atomic_percent": {"Al": 7.0, "Cu": 37.0, "Zr": 56.0}, "method": "One cell of this glass, which learned potentials quenched from the melt and DFT then relaxed. One cell's values scatter about the glass's. So fast a quench leaves more disorder than a real glass has, and the composition may really crystallise or unmix. VASP then calculated the cells in r²SCAN at one k-point, without spin. A cell counts as relaxed if no force is over 0.15 eV/Å. For the moduli, our DFT code relaxed the atoms of this cell further, to a tolerance of 0.01 eV/Å, in r²SCAN at one k-point, at VASP's volume and with spin treated as in VASP. Atoms moved by up to 0.20 Å, so the moduli are of a slightly different structure from the other values'. Our DFT code then relaxed the atoms again under each of six strains, at ±1%. A cell gives no moduli if an atom then moves by over 0.15 Å. One k-point is coarse for a metal, so a finer mesh could move the moduli either way. The moduli are Voigt's averages, an upper bound. Neighbours are counted within the mean of their solid-angle shells, and their means are over the atoms. The mean bond length averages each kind of bond's median. The formation energy is from the elements' crystals and molecules, whose runs had their own cutoff and k-meshes, with no correction.", "check_against_measurements": {"summary": "Against measurements on amorphous metals, this method's mean error, and its root-mean-square error in a change, were: density 3% high and 9% (31 cases); Young's modulus 9% low and 17% (58 cases, and 2 with no value). Over amorphous materials of all sorts, they were 1% high and 2% for 50 bond lengths, and 1% high and 13% for 53 coordination numbers. No formation energy or thermal conductivity was compared. Magnetisations were compared almost only for alloys rich in Fe, Co and Ni. The spins start parallel, so a dilute alloy can keep a moment here and really be no ferromagnet, as Co₄₅Y₅₅ did, with 0.12 T. Moduli for which DFT relaxed the atoms under strain, as here, weren't compared with measurements. In those that were, a learned potential proposed how the atoms shift, which relaxes them less fully, and so gives stiffer values. So this record's method is probably further below measured moduli, on average, than that comparison shows.", "properties": {"density": {"bar": "missed, with an error in a change of 9%, against a bar of 5.5% and 80% for predicting no change", "least_change_taken_as_resolved": "10%"}, "Young's modulus": {"bar": "unchecked", "least_change_taken_as_resolved": "22%"}}}, "atoms_in_the_cell": {"Al": 7, "Cu": 37, "Zr": 56}, "density_g_per_cm3": 6.926, "youngs_modulus_gpa": 61.551, "mean_coordination": 12.34, "mean_bond_length_angstrom": 2.973, "formation_energy_ev_per_atom": -0.079, "bulk_modulus_gpa": 111.246, "shear_modulus_gpa": 21.861, "failures": [], "structure_from_the_learned_potential": {"cubic_cell_side_angstrom": 12.25, "positions_angstrom": {"Al": [[7.717, 4.055, 8.696], [2.759, 2.133, 1.757], [2.99, 9.968, 8.578], [8.957, 8.729, 11.704], [7.126, 0.724, 0.969], [4.067, 9.045, 1.01], [10.378, 3.319, 0.648]], "Cu": [[0.5, 4.768, 7.03], [11.614, 2.981, 10.732], [9.336, 2.052, 8.561], [11.197, 2.579, 6.78], [6.88, 1.665, 3.984], [5.587, 10.91, 1.116], [11.897, 0.47, 10.078], [0.153, 10.198, 9.422], [4.014, 5.665, 10.214], [7.28, 9.055, 1.455], [8.377, 10.935, 5.944], [6.44, 6.096, 9.135], [9.478, 1.116, 1.807], [8.76, 3.505, 6.529], [3.619, 6.98, 12.217], [4.145, 10.431, 11.22], [0.612, 3.905, 0.766], [9.031, 11.028, 0.763], [1.232, 6.323, 0.883], [7.935, 2.931, 0.443], [1.845, 0.954, 3.551], [1.555, 12.133, 8.064], [1.936, 2.613, 11.3], [8.684, 6.155, 10.174], [4.327, 4.954, 3.477], [11.282, 7.544, 0.204], [9.076, 3.671, 10.706], [10.855, 5.324, 11.42], [11.213, 6.79, 6.982], [8.485, 6.07, 3.54], [9.749, 10.409, 9.901], [1.303, 2.972, 5.564], [6.228, 11.943, 5.302], [5.441, 9.749, 9.31], [2.614, 4.652, 8.308], [3.227, 2.123, 7.317], [10.164, 7.362, 4.807]], "Zr": [[5.542, 6.998, 5.407], [1.19, 5.331, 10.58], [11.129, 5.665, 2.301], [11.577, 10.472, 12.001], [1.896, 8.617, 11.081], [0.201, 1.232, 0.49], [4.737, 0.302, 3.045], [11.429, 11.63, 2.566], [0.909, 2.5, 8.603], [3.137, 8.563, 5.87], [5.115, 9.597, 3.619], [10.839, 4.649, 5.178], [9.882, 9.035, 7.222], [7.793, 8.477, 9.036], [9.44, 1.12, 5.225], [4.126, 3.033, 9.786], [11.659, 2.391, 3.24], [10.609, 4.723, 8.657], [11.107, 7.743, 9.87], [8.314, 6.248, 6.808], [3.469, 11.884, 6.068], [5.916, 9.767, 6.704], [7.863, 11.805, 8.344], [6.694, 4.336, 4.765], [0.496, 7.337, 4.734], [10.813, 12.032, 7.794], [5.634, 3.174, 1.955], [0.378, 0.499, 5.631], [6.042, 7.874, 11.444], [1.824, 10.423, 4.036], [4.368, 7.408, 8.374], [4.751, 0.108, 8.964], [10.786, 10.292, 4.844], [6.321, 4.729, 11.448], [8.639, 5.969, 0.693], [0.664, 8.792, 1.877], [1.338, 7.193, 8.124], [7.052, 10.961, 11.099], [3.04, 7.232, 2.958], [9.855, 8.704, 2.243], [5.231, 4.47, 7.304], [6.501, 1.795, 6.833], [3.378, 4.55, 0.511], [9.557, 0.893, 11.235], [2.83, 5.523, 5.767], [7.935, 11.319, 3.209], [8.779, 3.415, 2.997], [2.405, 11.348, 1.258], [6.901, 1.759, 10.248], [4.477, 1.018, 12.038], [7.852, 8.506, 4.488], [5.973, 6.631, 2.113], [0.587, 9.845, 6.84], [2.047, 12.003, 10.605], [1.574, 4.482, 3.28], [3.905, 2.576, 4.76]]}}, "structure_relaxed_by_dft": {"cubic_cell_side_angstrom": 12.24, "positions_angstrom": {"Al": [[7.67, 4.031, 8.677], [2.741, 2.202, 1.784], [2.97, 9.94, 8.615], [8.949, 8.692, 11.675], [7.15, 0.754, 0.941], [4.231, 9.03, 1.022], [10.412, 3.357, 0.647]], "Cu": [[0.506, 4.83, 7.058], [11.638, 2.97, 10.753], [9.191, 2.05, 8.458], [11.192, 2.573, 6.842], [6.862, 1.704, 4.065], [5.642, 10.962, 1.151], [11.905, 0.446, 10.134], [0.1, 10.126, 9.357], [4.064, 5.638, 10.231], [7.214, 9.031, 1.44], [8.421, 11.002, 5.971], [6.465, 6.135, 9.026], [9.551, 1.081, 1.735], [8.698, 3.464, 6.43], [3.648, 7.038, 12.16], [4.119, 10.357, 11.19], [0.632, 3.887, 0.795], [9.03, 11.011, 0.723], [1.224, 6.345, 0.876], [7.981, 2.959, 0.436], [1.854, 0.8, 3.464], [1.661, 12.175, 8.075], [1.975, 2.616, 11.33], [8.63, 6.155, 10.17], [4.23, 4.957, 3.36], [11.254, 7.503, 0.149], [9.04, 3.67, 10.676], [10.805, 5.321, 11.349], [11.12, 6.76, 7.012], [8.465, 5.993, 3.516], [9.766, 10.456, 9.895], [1.291, 3.015, 5.638], [6.248, 11.916, 5.279], [5.461, 9.749, 9.296], [2.604, 4.726, 8.331], [3.26, 2.107, 7.292], [10.136, 7.267, 4.761]], "Zr": [[5.613, 6.977, 5.514], [1.148, 5.401, 10.57], [11.149, 5.717, 2.299], [11.518, 10.477, 12.023], [1.826, 8.612, 11.137], [0.256, 1.192, 0.555], [4.719, 0.385, 3.054], [11.406, 11.673, 2.696], [1.003, 2.507, 8.642], [3.237, 8.549, 5.887], [5.101, 9.688, 3.667], [10.914, 4.573, 5.14], [9.955, 9.132, 7.239], [7.816, 8.502, 8.965], [9.495, 1.082, 5.176], [4.15, 3.024, 9.831], [11.695, 2.394, 3.252], [10.618, 4.625, 8.672], [11.044, 7.725, 9.805], [8.389, 6.192, 6.764], [3.499, 11.882, 6.023], [5.994, 9.787, 6.747], [7.875, 11.813, 8.374], [6.591, 4.379, 4.735], [0.486, 7.331, 4.836], [10.866, 12.156, 7.837], [5.607, 3.156, 1.876], [0.413, 0.519, 5.617], [6.101, 7.834, 11.39], [1.89, 10.267, 4.03], [4.3, 7.405, 8.435], [4.697, 0.108, 8.948], [10.67, 10.144, 4.797], [6.293, 4.726, 11.428], [8.628, 5.904, 0.695], [0.479, 8.764, 1.924], [1.291, 7.291, 8.115], [7.074, 10.934, 11.089], [2.964, 7.362, 2.939], [9.773, 8.652, 2.219], [5.164, 4.445, 7.347], [6.438, 1.779, 6.841], [3.37, 4.613, 0.5], [9.558, 0.942, 11.218], [2.887, 5.519, 5.731], [7.916, 11.246, 3.172], [8.724, 3.296, 3.0], [2.404, 11.227, 1.281], [6.847, 1.735, 10.248], [4.435, 0.961, 12.065], [7.813, 8.451, 4.463], [5.902, 6.581, 2.053], [0.695, 9.965, 6.77], [2.03, 11.921, 10.633], [1.505, 4.556, 3.304], [3.872, 2.613, 4.711]]}}, "run_times": ["tight r²SCAN relaxation in our DFT code, 6 runs (100 atoms): 45 to 145 s each on 16 vCPUs (AMD EPYC, Intel Xeon).", "r²SCAN relaxations in our DFT code at a strain of each sign, 23 runs (100 atoms): 78 to 258 s each on 16 vCPUs (AMD EPYC, Intel Xeon)."]}